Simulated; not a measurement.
{"fragment": "CH3CCHC(CH3)O", "formula": "C5H7O", "face": "CoAl(110)", "about": "Part of a network of reactions for the thermal atomic layer deposition of CoAl on itself. The slab was cut from the crystal at rev-vdW-DF2's lattice (a = 2.839 Å), and is 6.2 Å thick, with its lowest 50% of atoms held and Al and Co outermost. It's the face that NiAl and RhAl have lowest in rev-vdW-DF2, and its surface energy is 5% above that of CoAl's own lowest, (210), at the middle of the film's range of chemical potentials. In rev-vdW-DF2's tests of this slab with Cl, CO and an adatom, a finer k-mesh than the energies' moved an energy of adsorption by up to 0.02 eV (0.8%), a wider cell (where the site was the same) by 0.006 eV (0.3%), and more held layers by 0.04 eV (1.9%), where the percentages are of those energies' mean size. The clean slab has no moment in rev-vdW-DF2, but r²SCAN+rVV10 has a magnetic state that is 41 meV an atom lower, which isn't used.", "method": "Plane-wave PAW DFT. rev-vdW-DF2 made the structures and vibrations, from starts that learned potentials proposed, and r²SCAN+rVV10, optB88-vdW and RPBE are single points on those structures. optB88-vdW is close kin to rev-vdW-DF2, so their agreement shows little, and RPBE has no dispersion, so it binds large fragments too weakly. A star marks what is adsorbed. Each fragment is alone in its cell on a clean face, where a film that grows is crowded and rough. Energies are electronic, with no zero-point energy unless they say so. The slab is Al32Co32, with its lowest 32 atoms held, in a cell of 0.91 nm² by 22.5 Å, with a dipole correction. Its k-mesh is 2×2 shifted for structures and 3×3 shifted for energies, which are extrapolated from a Gaussian smearing of 0.2 eV. Each energy had a search for lower electronic states. rev-vdW-DF2's also tested for a magnet, and the other methods have spin only where it found one. Free molecules and solids were relaxed in rev-vdW-DF2 too, in cells and meshes of their own, and each method has one cutoff for them and the slab. Atoms count as bonded within 1.22 times the sum of their covalent radii plus 0.1 Å, and hollows of different stacking aren't told apart. Wavenumbers are with the slab held still, so by the reduced mass the stretch of a bond to one of its atoms is too low, by up to about half where that atom is much the lighter.", "search": "The learned potential PET-MAD relaxed 112 starts, which were made by docking it at random sites. It then tried 96 changes to the lowest. Another learned potential relaxed 144 more starts. DFT relaxed 5 of the proposed structures.", "known_errors": ["Against 9 binding energies of H, O and small molecules on Ru, Rh and Ir, derived from measurements, the mean absolute error was 0.33 eV (29% of the mean size) in rev-vdW-DF2, 0.49 (43%) in r²SCAN+rVV10, 0.33 (29%) in optB88-vdW and 0.29 (25%) in RPBE. In rev-vdW-DF2, all of them were too strong. RPBE's error is mostly that of NH₃ and two alkanes, which it binds too weakly or not at all. In rev-vdW-DF2, 7 differences between them of over 0.2 eV (0.61 on average) were 25% off, and 100% had the right sign. So rev-vdW-DF2 missed our pass mark (0.2 eV and 25%, with differences under 50% off and 85% right in sign). Trends between faces are barely tested. No measured case had a halogen, a precursor or a large ligand, or was on Mo or a compound.", "A random 75 early fragments were searched again, about three times as hard and from another seed. In rev-vdW-DF2 that found a state over 0.1 eV lower (3% of a mean formation energy) in 6 of them, by at most 0.8 eV. The larger ones among them had had about 50 to 65 starts on PET-MAD, where later ones have 112."], "first_starts_that_became_something_else_on_PET-MAD": {"CH3CCC(CH3)O* + H*": 4}, "formation_energy_eV": {"reaction": "5 CH4(g) + H2O(g) → CH3CCHC(CH3)O* + 7.5 H2(g)", "rev-vdW-DF2": 3.96, "r²SCAN+rVV10": 4.3, "optB88-vdW": 3.96, "RPBE": 6.14, "range": "2.18 eV, 47% of their mean size (0.34 eV without RPBE)", "signs": "agree"}, "in_rev-vdW-DF2": {"bonded": "C to 2 Al and 1 Co; C to 1 Al and 1 Co; C to 1 Co; O to 1 Al and 1 Co", "bonds_to_the_slab_Å": {"C5–Co(s)": [1.89], "C5–Al(s)": [2.18, 2.37], "C6–Co(s)": [2.1], "C6–Al(s)": [2.19], "C8–Co(s)": [2.02], "O13–Al(s)": [1.89], "O13–Co(s)": [2.02]}, "own_bonds_Å": {"C1–C5": 1.51, "C5–C6": 1.54, "C6–C8": 1.47, "C8–C9": 1.51, "C8–O13": 1.39}, "bader_charge_e": -1.75, "bader_charges_e": {"C1": 0.03, "C5": -0.67, "C6": -0.41, "C8": 0.39, "C9": 0.03, "O13": -1.24}, "work_function_eV": {"clean": 5.0, "with_it": 4.18}, "d_band_centre_of_the_bonded_atoms_when_clean_eV": -0.72, "largest_move_of_a_slab_atom_Å": 0.19, "wavenumbers_cm-1": "96 145 160 187 195 224 256 270 301 332 417 474 493 559 618 774 848 877 948 961 1002 1024 1045 1117 1194 1278 1328 1349 1404 1411 1418 1427 2899 2913 2937 2944 2979 3026 3026", "poses_and_their_eV_above_it_on_the_structures_mesh": [["C to 2 Al and 1 Co; C to 1 Al and 1 Co; C to 1 Co; O to 1 Al and 1 Co", 0.0], ["C to 1 Co (×2); C to 1 Al and 1 Co; O to 1 Al", 0.1], ["C to 1 Al and 2 Co; C to 1 Co; O to 1 Al", 0.13], ["C to 1 Co (×2); O to 2 Al and 1 Co", 0.15], ["C to 1 Al and 2 Co; C to 1 Al and 1 Co (×2); O to 1 Al and 1 Co", 0.17]], "structure_Å": "C1 0.00 0.00 2.77; H2 0.21 0.88 3.40; H3 0.91 -0.61 2.71; H4 -0.78 -0.59 3.28; C5 -0.49 0.46 1.41; C6 -1.81 1.23 1.57; H7 -2.51 0.75 2.28; C8 -1.83 2.69 1.72; C9 -2.55 3.32 2.88; H10 -3.53 2.85 3.04; H11 -1.94 3.20 3.80; H12 -2.70 4.40 2.72; O13 -0.63 3.32 1.39; Al(s) -1.89 -0.11 -0.16; Al(s) 0.02 2.27 -0.04; Co(s) 0.58 -0.06 -0.05; Co(s) -2.66 2.25 -0.07; Co(s) -1.08 4.54 -0.15"}, "run_times": ["a search for a fragment's poses with the learned potential PET-MAD (77 atoms): 683 s on 16 vCPUs (AMD EPYC).", "relaxations with a learned potential, and not DFT (77 atoms): 24 s on one shared H100.", "rev-vdW-DF2 relaxation of a slab, 6 runs (64 to 77 atoms): 17 to 189 s each on 16 vCPUs (AMD EPYC, Intel Xeon).", "rev-vdW-DF2 single point on a slab, with a search for lower electronic states, 3 runs (64 to 77 atoms): 11 to 457 s each on 16 vCPUs (AMD EPYC).", "r²SCAN+rVV10 single point on a slab, with a search for lower electronic states, 2 runs (64 to 77 atoms): 62 to 99 s each on 16 vCPUs (AMD EPYC).", "optB88-vdW single point on a slab, with a search for lower electronic states, 2 runs (64 to 77 atoms): 23 to 46 s each on 16 vCPUs (AMD EPYC).", "RPBE single point on a slab, with a search for lower electronic states, 2 runs (64 to 77 atoms): 15 to 29 s each on 16 vCPUs (AMD EPYC).", "rev-vdW-DF2 force constants of an adsorbate by finite differences in the DFT code, 3 runs (77 atoms): 255 to 329 s each on 16 vCPUs (AMD EPYC)."]}